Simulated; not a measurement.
{"formula": "NiPd3", "space_group": "P6_3/mmc", "property": "orbital make-up of the electronic states", "method": {"name": "r²SCAN, with Löwdin's projections of the states", "program": "our DFT code", "known_error": "In our tests on 61 crystals, our DFT code and VASP agreed within 0.05 eV on a centre and 1 point on a share nine times in ten, but another choice of orbitals often changes a share by 10 to 60% of itself, and typically moves a centre by 0.1 eV, or by 0.3 for an early metal's d and 0.7 for a metal's p."}, "notes": ["Our DFT code projects the states on free atoms' orbitals, made orthogonal by Löwdin's method, and our own script averages over energy, so counts and shares are approximate.", "A shell's centre is the mean energy of the middle 80% of its filled states, over all its element's atoms, and its marks are the means around their 10% and 90% points. Its count includes its share of the bonds, so a formally empty shell has one too.", "Energies are from the Fermi level, and states are counted down to −12 eV. A shell may have gaps between its marks, so its centre is a mean and needn't be a level. Weight in a distant band can pull a mark far out, and the centre too.", "Densities of states are of both spins, and are converged to about 5%, except beside narrow peaks and in dips. Those at the Fermi level are averaged over about 0.1 eV, so beside a steep edge they take in its tail.", "The rest of the states lies in shells that aren't named, such as most elements' outer s, or in no orbital, as between the atoms. Most metals' empty p shells aren't projected on, so their neighbours' counts and shares take in part of that weight.", "The remaining notes are on the crystal's structure and ground state.", "r²SCAN can give a metal moments that are too large, or that the real one lacks, and can choose the wrong order."], "caution": "The crystal's structure or ground state is in some doubt; see the notes after the results.", "structure": {"cell": {"a": 5.449, "c": 4.414}, "sites": [["Ni", "2c", "1/3", "2/3", 0.25], ["Pd", "6h", 0.8306, 0.6612, 0.25]], "relaxed_in": "r²SCAN", "starting_structure": "a calculated one from the Open Quantum Materials Database"}, "values": {"filled_shells": {"Ni 3d": {"electrons_per_atom": 8.6, "centre_eV": -2.47, "lower_mark_eV": -4.4, "upper_mark_eV": -0.8}, "Pd 4d": {"electrons_per_atom": 9.3, "centre_eV": -2.78, "lower_mark_eV": -4.8, "upper_mark_eV": -0.7}}, "states_at_the_fermi_level_per_eV_per_atom": 0.83, "mean_states_per_eV_per_atom_in_ranges_from_the_fermi_level": {"−1.5 to 0 eV": 1.65, "−0.3 to 0 eV": 1.0, "0 to 0.3 eV": 0.96, "0 to 1.5 eV": 0.56}, "shares_at_the_fermi_level_percent": {"Pd 4d": 72, "Ni 3d": 19, "the rest": 9}, "states_at_the_fermi_level_per_eV_per_atom_of_its_element": {"Ni 3d": 0.63, "Pd 4d": 0.8}}, "ground_state": {"method": "r²SCAN", "program": "our DFT code", "energy_above_hull_meV_per_atom": 58, "magnetic_order": "ferromagnetic"}, "notes_on_the_results": {"notes": ["Within 1.5 eV of the Fermi level the density of states, per eV and atom and averaged over about 0.1 eV, is highest (2.47) at −1.05 eV. Within 1.5 eV of the Fermi level it is lowest (0.27) at the upper end of that range.", "The remaining notes are on the crystal's structure and ground state.", "The crystal lies 58 meV per atom above another structure of this formula, one built by analogy with a form of NiPdPt₂, in space group P4/mmm.", "A distortion to a lower symmetry shifts atoms by up to 0.05 Å, which is averaged out in the structure that is given."]}, "run_times": {"this_property": ["Our DFT code, r²SCAN single point with density of states, 2 runs (16 atoms, 1,568-point k-mesh for the density of states, spin-polarised): 2.3 min (256 k-points) and 3.7 min (864 k-points) on 16 vCPUs (Intel Xeon)."]}}